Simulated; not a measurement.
{"formula": "CsLiO", "space_group": "Cmce", "property": "effective masses", "method": {"name": "r²SCAN+rVV10 without spin–orbit coupling or phonons, as the bare bands' conductivity masses, averaged over each edge's carriers at 300 K", "program": "The DFT code and BoltzTraP2 26.3.1", "known_error": "We have no test on bands as narrow as its holes', whose masses depend strongly on the functional, and whose real carriers often hop as small polarons, while in our tests the electrons' masses of 12 semiconductors were 8% off HSE06's."}, "notes": ["The layers lie in the bc plane.", "A carrier's mass is the harmonic mean over directions.", "The distance to the next band is the least at one k-point, among the states within 0.1 eV of the edge.", "The remaining notes are on the crystal's structure and ground state.", "The gap in r²SCAN+rVV10 is typically 20 to 30% too narrow, by our tests."], "caution": "The crystal's structure or ground state is in some doubt; see the notes after the results.", "values": {"electron_mass_mₑ": 0.82, "electron_masses_by_direction_mₑ": {"along c": 0.6, "along b": 0.61, "along a": 2.9}, "electron_mass_within_layers_mₑ": 0.61, "electron_density_of_states_mass_mₑ": 1.2, "effective_density_of_conduction_states_at_300_K_per_cm3": 3.1e+19, "conduction_bottom_at": "Γ", "distance_to_the_next_conduction_band_eV": 0.19, "hole_mass_mₑ": 4.2, "hole_masses_by_direction_mₑ": {"along b": 3.0, "along c": 3.1, "along a": 17}, "hole_mass_within_layers_mₑ": 3.1, "hole_density_of_states_mass_mₑ": 6.8, "effective_density_of_valence_states_at_300_K_per_cm3": 4.5e+20, "valence_top_at": "Γ", "distance_to_the_next_valence_band_eV": 0.0}, "structure": {"cell": {"a": 11.084, "b": 6.464, "c": 6.476}, "sites": [["Cs", "8d", 0.16, 0, 0], ["Li", "8f", 0, 0.1211, 0.3785], ["O", "8f", 0, 0.1709, 0.6699]], "relaxed_in": "r²SCAN+rVV10", "starting_structure": "a calculated one from the Alexandria database"}, "ground_state": {"method": "r²SCAN+rVV10", "program": "dft", "energy_above_hull_meV_per_atom": 25, "magnetic_order": "none"}, "notes_on_the_results": {"notes": ["The remaining notes are on the crystal's structure and ground state.", "Learned potentials relaxed some other structures of this formula and put them higher, and DFT didn't calculate them, so one may still be lower."]}, "run_times": {"this_property": ["r²SCAN+rVV10 single point with band energies (12 atoms, 36 k-points, bands at 48 k-points): 16 s on 4 vCPUs (Intel Xeon).", "r²SCAN+rVV10 single point with band energies, 4 runs (12 atoms, 36 k-points): from 5 s (bands at 320 k-points) to 18 s (bands at 176 k-points) on 16 vCPUs, summing to 47 s.", "BoltzTraP2, band interpolation and Boltzmann transport (12 atoms, 8 bands, 470 irreducible k-points): 6 s on 4 vCPUs (Intel Xeon).", "Together these used 14 vCPU-minutes."]}}